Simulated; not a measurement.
{"material": "A free film of polar orthorhombic (Pca2₁) ZrO2 with (001) faces, 6 layers of cations thick, in a 1×2 cell, at its crystal's own lattice, with 2 × (OH⁻ added on the polarisation's positive face and H⁺ added on its negative one) in the cell, doped with 1 × (1 Y for Zr and 1 interstitial H) in the cell", "series": ["A free film of polar orthorhombic (Pca2₁) ZrO2 with (001) faces, 6 layers of cations thick, in a 1×2 cell, at its crystal's own lattice, with 2 × (OH⁻ added on the polarisation's positive face and H⁺ added on its negative one) in the cell, doped with 1 × (a dopant's neutral group) in the cell. What changes is the dopant.", "A free film of a compound in the phase polar orthorhombic (Pca2₁) with (001) faces, 6 layers of cations thick, in a 1×2 cell, at its crystal's own lattice, with 2 × (OH⁻ added on the polarisation's positive face and H⁺ added on its negative one) in the cell, doped with 1 × (1 Y for the host's cation and 1 interstitial H) in the cell. What changes is the compound.", "A free film of ZrO2, 6 layers of cations thick, with 4 in each, at its crystal's own lattice, doped with 1 × (1 Y for Zr and 1 interstitial H) in the cell. What changes is the phase and its face."], "method": "Plane-wave PAW DFT in VASP 6.6.1, with static nuclei and a 600 eV cutoff, on a neutral periodic film of Zr23YO50H5 with 14 Å of vacuum and a dipole correction. It was cut from the crystal's r²SCAN+rVV10 structure (indexed on a cell of 5.273, 5.062 and 5.085 Å at 90.0°, 90.0° and 90.0°), with a face of 5.062 × 10.546 Å at 90.0°. Energies are on a 2×1 k-mesh that is shifted off Γ. Levels are on a 2×1 one with Γ, which can miss a band's edge, and so are HSE06's energies, as differences from r²SCAN+rVV10's. One-shot HSE06 is HSE06's energy and levels on r²SCAN+rVV10's orbitals, without self-consistency. There is no vibrational energy, substrate or electrode. The cell has 24 cation sites, 4 in each layer, so the dopants aren't dilute. At each depth the learned potential PET-MAD, with an electrostatic term of ours, searched their sites and surroundings, from the undoped film's r²SCAN+rVV10 structure. The dopants stay in the named layers of cations, or for an anion beside them, and anything that only balances their charge may lie about a layer further. The middle is only 2 layers under a face's, so it isn't the bulk. It is both central layers, which dopants may share, so the sign of the vacuum's step there can depend on which the search took. The faces' water and hydroxyls start as in the undoped film. Their protons may move, and their O may be replaced or taken, but they weren't otherwise searched again. A vacancy is the undoped film's site that ends empty, so one at an adsorbed water's or hydroxyl's place means that this has filled the vacancy in the lattice. r²SCAN+rVV10 relaxed the lowest few, with every atom free and steps from PET-MAD, and the other functionals' values are single points on the lowest that keeps the phase, or failing that the lowest. For the solution energy the undoped film takes up 1 cation of bixbyite Y2O3 and 0.5 H2O and gives off 1 cation of monoclinic ZrO2, with molecules as free ones at 0 K. By our own mark, a doped film keeps its phase if the bonds of the half of its cations that lie furthest from the dopants are, as vectors, within 0.16 Å of the undoped film's on average.", "known_errors": ["r²SCAN+rVV10's segregation energies, against 4 estimated from annealed surfaces (Y in ZrO2 and Al2O3, Ca in MgO and Mg in Al2O3): 143% off on average (our mark is 50%), and 3 are too large in size; 4 of 4 have the right sign. This missed our marks. Their trends across dopants, and the solution energies, are unchecked.", "The crystals' ionisation energies in HSE06, one-shot or self-consistent, against 9 from photoemission on oxides and GaN: 7% off on average (our mark is 10%), and 3 are too large in size; the changes between them are 71% off (mark 50%), and 24 of 27 go the right way. This missed our marks.", "A search with twice the effort, from another seed, found a lower form, by over 0.05 eV a cell, in 3 of 35 of the dopants' depths that keep their phase. The largest gain was 1.05 eV a cell, or 70% of their mean solution energy.", "With hydrogen on the faces, the levels depend on which of several nearly tied arrangements is lowest. In 33 of our first 94 watered films with several forms, those within 0.1 eV of each other differed by over 0.5 eV in the vacuum's step, and by up to 1.9 eV, or 30% of an ionisation energy.", "In PBEsol, Quantum ESPRESSO's energies for each area differ from VASP's by 1.1% on average, in 82 of our bare films.", "On average over the 319 of our bare ZrO2 films that had both, one-shot HSE06 differs from self-consistent HSE06 by 0.2% in the energy for each area, +0.05 eV (+0.6%) in the ionisation energy and +0.12 eV (+2.4%) in the gap.", "A dopant's own empty level may be further off. One-shot gaps are wider than self-consistent ones by 10% in TiO2, 32% in CeO2, and within 5% of them in our other compounds that had both.", "A doped film often has several nearly tied forms, and which is lowest can change the vacuum's step by 1 eV, or as much as its whole size."], "doubts": ["Some of these results are doubtful; see the notes after them."], "thickness_at_the_crystal's_density_nm": 1.53, "the_polarisation's_positive_face": "bottom", "segregation_energy_eV_per_Y": {"about": "The film's energy with the dopants there, over that with them in its middle.", "in the top layer": {"r²SCAN+rVV10": -1.331, "r²SCAN": -1.262, "PBEsol": -1.101, "LDA": -1.147, "one-shot HSE06": -1.323, "methods_agree_on_the_sign": "yes"}, "in the bottom layer": {"r²SCAN+rVV10": -0.938, "r²SCAN": -0.907, "PBEsol": -0.714, "LDA": -0.674, "one-shot HSE06": -0.919, "methods_agree_on_the_sign": "yes"}}, "about_the_edges": "Against the vacuum beside each face. The film's own edges are its last filled and first empty levels, wherever in the film they lie.", "the_undoped_film's_own_edges_eV": {"r²SCAN+rVV10": {"top": {"ionisation_energy": 5.89, "electron_affinity": 1.75}, "bottom": {"ionisation_energy": 6.8, "electron_affinity": 2.66}, "gap": 4.14}, "one-shot HSE06": {"top": {"ionisation_energy": 6.64, "electron_affinity": 1.3}, "bottom": {"ionisation_energy": 7.55, "electron_affinity": 2.22}, "gap": 5.34}}, "about_the_sites": "Coordinations are Hoppe's effective ones, with their weighted bond lengths, and charges are Bader's.", "with_the_dopants": {"in the top layer": {"search": "PET-MAD relaxed 910 starts, of which 0 left the phase, and r²SCAN+rVV10 relaxed 3. Of PET-MAD's starts, 4 came from the forms that like dopants or hosts take. The others ended +0.00 and +0.07 eV from this one.", "r²SCAN+rVV10_change_in_the_bonds_far_from_them_A": 0.01, "that_change_in_each_layer_from_the_top_A": [0.25, 0.17, 0.05, 0.02, 0.01, 0.0], "solution_energy_eV_per_Y": {"r²SCAN+rVV10": -1.571, "r²SCAN": -1.437, "PBEsol": -1.417, "LDA": -1.747, "one-shot HSE06": -1.382, "methods_agree_on_the_sign": "yes"}, "change_from_the_undoped_film_in_the_top's_vacuum_over_the_bottom's_eV": {"r²SCAN+rVV10": -0.01, "r²SCAN": -0.01, "PBEsol": 0.0, "LDA": 0.0}, "the_film's_own_edges_eV": {"r²SCAN+rVV10": {"top": {"ionisation_energy": 5.76, "electron_affinity": 1.74}, "bottom": {"ionisation_energy": 6.68, "electron_affinity": 2.66}, "gap": 4.02}, "one-shot HSE06": {"top": {"ionisation_energy": 6.53, "electron_affinity": 1.3}, "bottom": {"ionisation_energy": 7.45, "electron_affinity": 2.22}, "gap": 5.23}}, "r²SCAN+rVV10_sites": [{"what": "Y", "depth_under_the_top_layer_A": -0.12, "coordination": 5.3, "bond_A": 2.256, "bader_charge_e": 2.25}, {"what": "H", "depth_under_the_top_layer_A": -1.89, "distances_to_those_before_A": [3.02]}]}, "in the middle": {"search": "PET-MAD relaxed 613 starts, of which 7 left the phase, and r²SCAN+rVV10 relaxed 4. Of PET-MAD's starts, 6 came from the forms that like dopants or hosts take. DFT was given 1 of its starts since a like film or a separate search had ended in that form. The others ended +0.06, +0.06 and +0.08 eV from this one.", "r²SCAN+rVV10_change_in_the_bonds_far_from_them_A": 0.13, "that_change_in_each_layer_from_the_top_A": [0.62, 0.48, 0.15, 0.04, 0.01, 0.0], "solution_energy_eV_per_Y": {"r²SCAN+rVV10": -0.241, "r²SCAN": -0.175, "PBEsol": -0.316, "LDA": -0.6, "one-shot HSE06": -0.059, "methods_agree_on_the_sign": "yes"}, "change_from_the_undoped_film_in_the_top's_vacuum_over_the_bottom's_eV": {"r²SCAN+rVV10": 1.41, "r²SCAN": 1.41, "PBEsol": 1.36, "LDA": 1.39}, "the_film's_own_edges_eV": {"r²SCAN+rVV10": {"top": {"ionisation_energy": 7.31, "electron_affinity": 3.14}, "bottom": {"ionisation_energy": 6.81, "electron_affinity": 2.65}, "gap": 4.17}, "one-shot HSE06": {"top": {"ionisation_energy": 8.07, "electron_affinity": 2.7}, "bottom": {"ionisation_energy": 7.57, "electron_affinity": 2.2}, "gap": 5.37}}, "r²SCAN+rVV10_sites": [{"what": "Y", "depth_under_the_top_layer_A": 5.23, "coordination": 5.7, "bond_A": 2.238, "bader_charge_e": 2.24}, {"what": "H", "depth_under_the_top_layer_A": 3.02, "distances_to_those_before_A": [3.84]}]}, "in the bottom layer": {"search": "PET-MAD relaxed 1164 starts, of which 0 left the phase, and r²SCAN+rVV10 relaxed 3. Of PET-MAD's starts, 2 came from the forms that like dopants or hosts take. The others ended +0.05 and +0.08 eV from this one.", "r²SCAN+rVV10_change_in_the_bonds_far_from_them_A": 0.01, "that_change_in_each_layer_from_the_top_A": [0.0, 0.01, 0.01, 0.04, 0.1, 0.21], "solution_energy_eV_per_Y": {"r²SCAN+rVV10": -1.178, "r²SCAN": -1.082, "PBEsol": -1.031, "LDA": -1.274, "one-shot HSE06": -0.978, "methods_agree_on_the_sign": "yes"}, "change_from_the_undoped_film_in_the_top's_vacuum_over_the_bottom's_eV": {"r²SCAN+rVV10": 0.49, "r²SCAN": 0.49, "PBEsol": 0.5, "LDA": 0.51}, "the_film's_own_edges_eV": {"r²SCAN+rVV10": {"top": {"ionisation_energy": 5.83, "electron_affinity": 1.7}, "bottom": {"ionisation_energy": 6.25, "electron_affinity": 2.12}, "gap": 4.13}, "one-shot HSE06": {"top": {"ionisation_energy": 6.58, "electron_affinity": 1.3}, "bottom": {"ionisation_energy": 7.0, "electron_affinity": 1.72}, "gap": 5.28}}, "r²SCAN+rVV10_sites": [{"what": "Y", "depth_under_the_top_layer_A": 12.7, "coordination": 4.8, "bond_A": 2.234, "bader_charge_e": 2.25}, {"what": "H", "depth_under_the_top_layer_A": 14.88, "distances_to_those_before_A": [4.78]}]}}, "r²SCAN+rVV10_structure_with_the_dopants_in_the_top_layer": {"cell_A": [[5.062, 0.0, 0.0], [0.0, 10.546, 0.0], [0.0, 0.0, 30.5]], "fractional_positions": {"H": "0.4946 0.1270 0.7713; 0.4761 0.5969 0.7703; 0.7745 0.8259 0.7615; 0.6837 0.4582 0.2423; 0.3033 0.1873 0.2287", "O": "0.5396 0.6505 0.7469; 0.8885 0.8847 0.7463; 0.4614 0.1091 0.7409; 0.5100 0.3863 0.7389; 0.9419 0.1834 0.6829; 0.0640 0.4282 0.6808; 0.9169 0.6741 0.6773; 0.0841 0.9407 0.6721; 0.5576 0.8728 0.6619; 0.4494 0.6136 0.6591; 0.4751 0.1222 0.6577; 0.5432 0.3688 0.6558; 0.0828 0.3153 0.5953; 0.9364 0.0680 0.5943; 0.9263 0.5656 0.5943; 0.0765 0.8147 0.5941; 0.5487 0.8831 0.5756; 0.4633 0.6337 0.5755; 0.5453 0.3838 0.5748; 0.4706 0.1347 0.5746; 0.0826 0.4383 0.5133; 0.9284 0.1870 0.5123; 0.0834 0.9367 0.5118; 0.9341 0.6861 0.5109; 0.5463 0.3686 0.4920; 0.4637 0.1176 0.4919; 0.4667 0.6199 0.4913; 0.5496 0.8685 0.4911; 0.0829 0.3146 0.4327; 0.9257 0.0627 0.4302; 0.9210 0.5623 0.4297; 0.0950 0.8109 0.4296; 0.5385 0.3840 0.4097; 0.4584 0.1307 0.4093; 0.4642 0.6334 0.4066; 0.5574 0.8822 0.4059; 0.8963 0.2016 0.3542; 0.0890 0.9387 0.3514; 0.0772 0.4445 0.3501; 0.9332 0.6903 0.3500; 0.4313 0.1281 0.3274; 0.5302 0.3701 0.3272; 0.5477 0.8769 0.3196; 0.4680 0.6227 0.3193; 0.8688 0.0592 0.2836; 0.0541 0.3094 0.2718; 0.1162 0.8239 0.2671; 0.9226 0.5738 0.2645; 0.5339 0.3991 0.2435; 0.4242 0.1263 0.2414", "Y": "0.2435 0.7692 0.7034", "Zr": "0.3065 0.2693 0.6989; 0.7057 0.5081 0.6984; 0.7575 0.0157 0.6969; 0.7380 0.7338 0.6186; 0.2638 0.4872 0.6159; 0.2782 0.9849 0.6154; 0.7427 0.2350 0.6151; 0.2739 0.7671 0.5331; 0.7346 0.5175 0.5330; 0.7398 0.0161 0.5328; 0.2746 0.2665 0.5328; 0.2662 0.4872 0.4513; 0.7351 0.2322 0.4502; 0.7465 0.7359 0.4495; 0.2723 0.9833 0.4492; 0.2582 0.2676 0.3702; 0.7182 0.5135 0.3675; 0.2973 0.7714 0.3655; 0.7352 0.0250 0.3645; 0.8034 0.7377 0.2912; 0.2306 0.9979 0.2870; 0.2319 0.4714 0.2863; 0.7000 0.2362 0.2845"}}, "notes_on_the_results": {"doubts": ["With the host's own atoms put back, the film with the dopants in the bottom layer relaxes in PET-MAD to 0.38 eV over the undoped film, so its values probably include a lasting rearrangement of the host or its protons.", "With the dopants in the middle, the bonds of a face's layer change by 0.62 Å, though the film passes our mark, so the values that count from it include that rearrangement."]}, "run_times": ["a crystal's r²SCAN+rVV10 relaxation in VASP, with steps from PET-MAD, 2 runs (12 atoms): 274 to 1,361 s each on 16 vCPUs (AMD EPYC).", "a search of the faces with the learned potential PET-MAD, 4 runs (36 to 78 atoms): 276 to 700 s each on 16 vCPUs (AMD EPYC, Intel Xeon).", "a film's r²SCAN+rVV10 relaxation in VASP, with steps from PET-MAD, 13 runs (78 to 79 atoms): 842 to 2,165 s each on 16 vCPUs (AMD EPYC, Intel Xeon).", "a search of the dopants' sites with the learned potential PET-MAD, 16 runs (79 atoms): 248 to 592 s each on 32 vCPUs (AMD EPYC, Intel Xeon).", "a search of the dopants' sites with the learned potential PET-MAD, 5 runs (79 atoms): 31 to 154 s each on 8 vCPUs (AMD EPYC).", "a film's single points in VASP, in r²SCAN+rVV10, r²SCAN, PBEsol and the LDA, with Bader's charges by critic2, 4 runs (78 to 79 atoms): 1,865 to 3,666 s each on 16 vCPUs (AMD EPYC, Intel Xeon).", "a film's one-shot HSE06 single point in VASP, after one in r²SCAN+rVV10, 4 runs (78 to 79 atoms): 736 to 978 s each on 32 vCPUs (AMD EPYC).", "a crystal's single points in VASP, in r²SCAN+rVV10, r²SCAN, PBEsol and the LDA, with Bader's charges by critic2 (24 atoms): 511 s on 8 vCPUs (AMD EPYC).", "a crystal's one-shot HSE06 single point in VASP, after one in r²SCAN+rVV10, 2 runs (24 to 40 atoms): 177 to 751 s each on 16 vCPUs (AMD EPYC).", "a crystal's r²SCAN+rVV10 relaxation in VASP, with steps from PET-MAD (40 atoms): 1,171 s on 32 vCPUs (AMD EPYC).", "a crystal's single points in VASP, in r²SCAN+rVV10, r²SCAN, PBEsol and the LDA, with Bader's charges by critic2 (40 atoms): 1,337 s on 32 vCPUs (AMD EPYC).", "a crystal's single points in VASP, in r²SCAN+rVV10, r²SCAN, PBEsol and the LDA, with Bader's charges by critic2 (12 atoms): 179 s on 16 vCPUs (AMD EPYC).", "a crystal's one-shot HSE06 single point in VASP, after one in r²SCAN+rVV10 (12 atoms): 197 s on 8 vCPUs (AMD EPYC).", "a molecule's r²SCAN+rVV10 relaxation in VASP, and its single points in the other functionals (3 atoms): 457 s on 16 vCPUs (AMD EPYC)."]}